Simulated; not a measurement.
{"formula": "KCeCdSe3", "space_group": "Cmcm", "property": "relaxed structure and formation energy", "method": {"name": "r²SCAN+rVV10", "program": "dft", "known_error": "On compounds with a large volume per atom in our tests, it missed measured formation enthalpies by 0.06 eV per atom and volumes by 1.7% on average. Its competing phases and elements may have used any of our builds. Put on one zero, their energies agreed within 0.13 meV per atom in nine of ten, but about one magnetic run in fifty ended in another state."}, "notes": ["A learned potential took the relaxation's first steps, and DFT finished it. No distortion of lower symmetry was looked for, except any that an order of spins or orbitals brings, so the crystal may be unstable against one.", "The hull is built from a list of measured and predicted phases of these elements, in the same method. Most of those were relaxed by a learned potential and then loosely by DFT, which in a few left the potential's cell as it was.", "A label such as Se1 counts that element's sites, in the structure's order.", "The formation energy is relative to bcc K, fcc Ce, hcp Cd and trigonal Se.", "Our list of phases has no other structure of this formula, so none was compared.", "r²SCAN leaves the 4f electron of trivalent Ce at the Fermi level, which can make an insulator a metal. A partly filled 4f shell has several states in r²SCAN, and a calculation can end in one that is up to 0.1 eV per atom above the lowest.", "Its gap is called direct or indirect in the zone of the magnetic cell, which is twice as large as the crystal's primitive cell and folds its bands.", "r²SCAN+rVV10 can choose the wrong magnetic order, or give one to a crystal that really has none.", "The moment on Ce is the spin alone, without the orbital moment, which opposes the spin and is usually larger."], "caution": "Some of these results are doubtful; see the notes after them.", "values": {"formation_energy_eV_per_atom": -1.561, "energy_above_hull_meV_per_atom": 33, "cohesive_energy_eV_per_atom": 4.01, "band_gap_eV": 1.08, "gap_is_direct": true, "least_direct_gap_eV": 1.08, "density_g_per_cm3": 4.9, "volume_Å3_per_atom": 29.86, "magnetic_order": "antiferromagnetic", "kind_of_order_is_decided_in_this_method": false, "net_moment_μB_per_formula_unit": 0.0, "dimensions_of_bonding": 3, "is_polar": false, "nearest_neighbours_Å": {"Cd–Se": 2.6, "Ce–Se": 2.99, "K–Se": 3.33}, "neighbours": {"K": "8 Se (2 at 3.33, 4 at 3.52 and 2 at 3.89 Å) and 2 Cd at 3.80 Å", "Ce": "6 Se (4 at 2.99 and 2 at 3.04 Å) [CeSe₆ octahedron, angles 86 to 94°]", "Cd": "4 Se (2 at 2.60 and 2 at 2.69 Å) [CdSe₄ tetrahedron]", "Se1": "2 Cd at 2.69 Å (108° apart), 2 Ce at 3.04 Å and 2 K at 3.33 Å", "Se2": "1 Cd at 2.60 Å, 2 Ce at 2.99 Å and 3 K (2 at 3.52 and 1 at 3.89 Å)"}, "shortest_distances_of_other_pairs_Å": {"Ce–Cd": 3.62}, "lowest_mixture_of_other_formulas": [{"formula": "KCeSe2", "space_group": "R-3m", "share_of_atoms": 0.667, "formation_energy_eV_per_atom": -2.028, "structure_is_by_analogy": true}, {"formula": "CdSe", "space_group": "P6_3mc", "share_of_atoms": 0.333, "formation_energy_eV_per_atom": -0.726, "structure_is_from": "the Materials Project"}], "energy_above_that_mixture_meV_per_atom": 33}, "structure": {"cell": {"a": 4.357, "b": 14.429, "c": 11.402}, "sites": [["K", "4c", 0, 0.2517, 0.25], ["Ce", "4a", 0, 0, 0], ["Cd", "4c", 0, 0.5356, 0.25], ["Se", "4c", 0, 0.9258, 0.25], ["Se", "8f", 0, 0.3661, 0.5589]], "relaxed_in": "r²SCAN+rVV10", "before_relaxation": {"source": "a calculated one from the Open Quantum Materials Database", "space_group": "Cmcm", "cell": {"a": 4.387, "b": 14.844, "c": 11.573}, "sites": [["K", "4c", 0, 0.2523, 0.25], ["Ce", "4a", 0, 0, 0], ["Cd", "4c", 0, 0.5375, 0.25], ["Se", "4c", 0, 0.9269, 0.25], ["Se", "8f", 0, 0.3665, 0.5593]]}}, "notes_on_the_results": {"notes": ["The lowest orders that were compared lie within 1 meV per magnetic atom of each other, so in this method the crystal would order only below about 10 K, if at all, unless other pairs of spins couple more strongly.", "Through its 6 Se, Ce shares edges with 2 Ce and 4 Cd, and corners with 2 Ce (Ce–Se–Ce 139°). Through its 4 Se, Cd shares edges with 4 Ce, and corners with 2 Cd (Cd–Se–Cd 108°). That count leaves out K.", "The magnetic order is undecided, since the lowest states are too close to rank with confidence.", "The gap depends on the order: in r²SCAN+rVV10 and on the same k-points, another state, with a net moment of 1.0 μB per formula unit, has a gap that is 0.12 eV narrower.", "Beside the open 4f shell of trivalent Ce, the gap in r²SCAN+rVV10 usually opens at the 4f levels, and one of this size was typically a third of HSE06's in our tests."]}, "run_times": {"relaxation_and_ground_state": ["The learned potential PET-MAD, first guess at the structure, which DFT may not use (12 atoms): 19 s on 4 vCPUs (Intel Xeon).", "r²SCAN+rVV10 single point (12 atoms, 24 k-points, spin-polarised): 2.2 min on 4 vCPUs (Intel Xeon).", "r²SCAN+rVV10 single point, 11 runs (spin-polarised): from 29 s (12 atoms, 80 k-points, light settings) to 1.8 min (12 atoms, 160 k-points) on 16 vCPUs (Intel Xeon), summing to 10 min.", "r²SCAN+rVV10 relaxation (12 atoms, 81 k-points, spin-polarised, 7 steps): 2.9 min on 16 vCPUs (Intel Xeon).", "r²SCAN+rVV10 single point (12 atoms, 81 k-points, light settings): 14 s on 4 vCPUs (Intel Xeon).", "r²SCAN+rVV10 single point, 4 runs (24 atoms, spin-polarised): from 32 s to 63 s (both of those: 40 k-points, light settings) on 16 vCPUs (Intel Xeon), summing to 3.3 min.", "r²SCAN+rVV10 single point with band energies, 2 runs (24 atoms, 72 k-points, spin-polarised): 1.8 min (bands at 35 k-points) and 3.8 min (bands at 68 k-points) on 16 vCPUs (Intel Xeon).", "Together these used 6.0 vCPU-hours."]}}